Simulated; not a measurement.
{"series": "RhCp(CO)2* → RhCp(CO)* + CO* (Cp is cyclopentadienyl, C5H5) on Rh(211)", "what_changes": "the layer that covers the face", "about": "These values are gathered from the members' own records, and the series may have further members that aren't given here. A pair of members is compared in the methods that have both. The methods disagree on it if two put it in opposite orders, each by more than any stated margin, and it's otherwise too close to tell if one is within that margin. Signs are counted likewise. A percentage is null where the mean size is within the margin. Agreement between methods doesn't show that they're right.", "quantities": [{"quantity": "the top above the free molecule, in eV", "methods_and_checks": ["Plane-wave PAW DFT. rev-vdW-DF2 made the structures and vibrations, from starts that learned potentials proposed, and r²SCAN+rVV10, optB88-vdW and RPBE are single points on those structures. optB88-vdW is close kin to rev-vdW-DF2, so their agreement shows little. RPBE has no dispersion, so it binds large fragments too weakly, to the slab and to each other. A star marks what is adsorbed. Energies are electronic, with no zero-point energy unless they say so. PET-MAD ran with D3 dispersion. A covered cell keeps its whole layer, and no barrier to getting through that is counted. Against 15 barriers of small molecules on Ru, Rh, Ir and NiAl, derived from measurements (three are those of functionals that match molecular beams, one of them RPBE), the mean absolute error was 0.41 eV (46% of the mean size) in rev-vdW-DF2, 0.50 (55%) in r²SCAN+rVV10, 0.35 (39%) in optB88-vdW and 0.16 (18%) in RPBE. On average rev-vdW-DF2 put the 7 from the gas 0.56 eV (77%) too low, the 5 splittings on the surface 0.29 eV (31%) too low and the 3 recombinations 0.28 eV (22%) too high. In rev-vdW-DF2, 29 differences between them of over 0.2 eV (0.87 on average) were 58% off, and 86% had the right sign. So rev-vdW-DF2 missed our pass mark (0.2 eV and 25%, with differences under 50% off and 85% right in sign). RPBE met it. Trends between faces are barely tested. No measured case had a halogen, a precursor or a large ligand, or was on Mo or a silicide. That check is of clean faces. Among spectators only two values were checked, water's binding among O on Ru and CO's barrier to burning among O on Rh (with 0.44 of a layer, against the measured 0.5), and the mean absolute error was 0.18 eV (20% of the mean size) in rev-vdW-DF2, 0.33 (37%) in r²SCAN+rVV10, 0.18 (21%) in optB88-vdW and 0.27 (30%) in RPBE. These are too few for a pass."], "members": [{"member": "none", "rev-vdW-DF2": -4.62, "r²SCAN+rVV10": -5.2, "optB88-vdW": -4.48, "RPBE": -2.45}, {"member": "(Cp)*, 3 in the cell, or 1.7 a nm² (Cp is cyclopentadienyl, C5H5)", "note": "Its own record lists doubts. ", "rev-vdW-DF2": -3.95, "r²SCAN+rVV10": -4.56, "optB88-vdW": -3.85, "RPBE": -1.12}, {"member": "CO*, 13 in the cell, or 7.3 a nm²", "note": "Its own record lists doubts.", "rev-vdW-DF2": -3.34, "r²SCAN+rVV10": -3.95, "optB88-vdW": -3.27, "RPBE": -0.04}, {"member": "NH*, 14 in the cell, or 7.9 a nm²", "note": "Its own record lists doubts.", "rev-vdW-DF2": -1.96, "r²SCAN+rVV10": -2.67, "optB88-vdW": -2.07, "RPBE": 0.67}, {"member": "O*, 14 in the cell, or 7.9 a nm²", "note": "Its own record lists doubts. ", "rev-vdW-DF2": -1.61, "r²SCAN+rVV10": -2.22, "optB88-vdW": -1.43, "RPBE": 1.07}, {"member": "H*, 20 in the cell, or 11.2 a nm²", "note": "Its own record lists doubts.", "rev-vdW-DF2": -3.46, "r²SCAN+rVV10": -4.16, "optB88-vdW": -3.16, "RPBE": -1.02}], "agreement": {"margin": 0.05, "all methods but RPBE": {"on_each_member's_sign": {"agree": 6, "disagree": 0}, "on_each_pair's_order": {"agree": 14, "disagree": 1}}, "all methods": {"on_each_member's_sign": {"agree": 3, "disagree": 2, "too_close_to_tell": 1}, "on_each_pair's_order": {"agree": 14, "disagree": 1}}, "r²SCAN+rVV10 against rev-vdW-DF2": {"on_each_member's_sign": {"agree": 6, "disagree": 0}, "on_each_pair's_order": {"agree": 15, "disagree": 0}, "mean_difference": -0.637, "mean_absolute_difference_as_percent_of_the_mean_size": 20.2, "mean_absolute_difference_in_changes_between_members_as_percent_of_their_mean_size": 4.4}, "optB88-vdW against rev-vdW-DF2": {"on_each_member's_sign": {"agree": 6, "disagree": 0}, "on_each_pair's_order": {"agree": 14, "disagree": 1}, "mean_difference": 0.113, "mean_absolute_difference_as_percent_of_the_mean_size": 4.8, "mean_absolute_difference_in_changes_between_members_as_percent_of_their_mean_size": 11.4}, "RPBE against rev-vdW-DF2": {"on_each_member's_sign": {"agree": 3, "disagree": 2, "too_close_to_tell": 1}, "on_each_pair's_order": {"agree": 15, "disagree": 0}, "mean_difference": 2.68, "mean_absolute_difference_as_percent_of_the_mean_size": 84.7, "mean_absolute_difference_in_changes_between_members_as_percent_of_their_mean_size": 32.5}}}]}